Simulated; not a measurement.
{"formula": "CsMnBr3", "space_group": "P6_3/mmc", "property": "effective masses", "method": {"name": "r²SCAN+U+rVV10 without spin–orbit coupling or phonons, as the bare bands' conductivity masses, averaged over each edge's carriers at 300 K", "program": "The DFT code and BoltzTraP2 26.3.1"}, "notes": ["A carrier's mass is the harmonic mean over directions.", "The distance to the next band is the least at one k-point, among the states within 0.1 eV of the edge.", "The masses are averaged over magnetic domains.", "The moments are held in their order, which a real crystal may have lost at 300 K. Another order, even of nearly the same energy, can halve or double a heavy mass.", "These masses can depend strongly on the U, and with the same U two codes differed by a quarter in one of our tests. Real carriers in such a crystal may hop as small polarons, which are left out.", "The remaining notes are on the crystal's structure and ground state.", "In our tests on five chlorides and bromides, the gap in r²SCAN with a U was up to 1.5 eV too narrow.", "r²SCAN+U+rVV10 can choose the wrong magnetic order, or give one to a crystal that really has none."], "caution": "Some of these results are doubtful; see the notes after them.", "structure": {"cell": {"a": 7.565, "c": 6.441}, "sites": [["Cs", "2c", "1/3", "2/3", 0.25], ["Mn", "2a", 0, 0, 0], ["Br", "6h", 0.8359, 0.6718, 0.25]], "relaxed_in": "r²SCAN+U+rVV10 (U = 1.7 eV on Mn)", "starting_structure": "a measured one from the Crystallography Open Database"}, "values": {"electron_mass_mₑ": 3.4, "electron_masses_by_direction_mₑ": {"in the ab plane": 2.5, "along c": 17}, "electron_density_of_states_mass_mₑ": 2.7, "effective_density_of_conduction_states_at_300_K_per_cm3": 1.1e+20, "distance_to_the_next_conduction_band_of_its_spin_eV": 0.0, "hole_mass_mₑ": 3.4, "hole_masses_by_direction_mₑ": {"in the ab plane": 2.5, "along c": 11}, "hole_density_of_states_mass_mₑ": 6.5, "effective_density_of_valence_states_at_300_K_per_cm3": 4.1e+20, "distance_to_the_next_valence_band_of_its_spin_eV": 0.0}, "ground_state": {"method": "r²SCAN+U+rVV10", "program": "dft", "energy_above_hull_meV_per_atom": 0, "magnetic_order": "antiferromagnetic"}, "notes_on_the_results": {"notes": ["The magnetic cell is twice as large as the crystal's primitive cell. That folds the bands, so the next band can be the same one, brought from another wavevector."], "on_the_method": {"known_error": "We have no test on magnets or on bands as narrow as its electrons' and holes', whose masses depend strongly on the functional and the U, and whose real carriers often hop as small polarons."}}, "run_times": {"this_property": ["r²SCAN+U+rVV10 single point with band energies, 7 runs (20 atoms, 64 k-points, spin-polarised): from 14 s (bands at 1 k-point) to 2.5 min (bands at 130 k-points) on 16 vCPUs, summing to 7.0 min.", "BoltzTraP2, band interpolation and Boltzmann transport (20 atoms, 24 bands, 415 irreducible k-points): 13 s on 4 vCPUs (AMD EPYC).", "Together these used 1.9 vCPU-hours."]}}